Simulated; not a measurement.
{"property": "core-level binding energies and their shifts (XPS)", "surface": "α-cristobalite SiO₂(101) with 4.9 single silanols per nm²", "species": "What this step leaves on the surface.", "step": "Oxidant's insertion, on α-cristobalite SiO₂(101) with 4.9 single silanols per nm²: first SiH₂(NEt₂)₂ binds at O–H and loses NEt₂ as HNEt₂; and in this step O₃ enters the grafted atom's bond to H", "equation": "O–SiH₂(NEt₂)* + O₃ → O–SiH(NEt₂)(OOOH)*", "notation": "A star marks what is bound to the surface. The atoms before a grafted atom count the surface's hydrogens that its ligands have taken, and it may be bonded to more. NEt₂ is diethylamido.", "molecules": ["SiH₂(NEt₂)₂, bis(diethylamino)silane (BDEAS)", "O₃, ozone"], "structure_from": "r²SCAN+rVV10 in our DFT code relaxed it, after a search with a learned potential. In that functional the step's energy is -3.99 eV, where a negative one is downhill. That doesn't show that the step occurs, and the product may have lower forms.", "slab": "The slab was cut from the bulk crystal, with two sheets of tetrahedra. Its lowest layers are held at the bulk's places, and their cut bonds are capped with H. Its top was annealed with the learned potential PET-MAD-S 1.6, and r²SCAN+rVV10 then chose among several forms. Here its cell has 67 O, 33 Si, 27 H, 4 C and N in all, on 1.63 nm², which makes 0.61 of the added species per nm².", "definition": "A binding energy is the energy that takes one electron out of that atom's core shell, with the other electrons relaxed and the nuclei held, as in the main line of an X-ray photoelectron spectrum (XPS). It counts from the clean face's vacuum level, with the substrate's own lines held where they are on the clean face, as spectra are aligned in practice. A measured spectrum counts from the sample's Fermi level, and so lies several eV lower, so it's the distances between the lines here, the substrate's included, that compare with one. A shift is this line less the other, so that a positive one is a higher binding energy. Its initial-state part is the change in the depth of the shell's Kohn–Sham level without a hole, and its final-state part is the rest, which is negative where the hole is better screened. Satellites, multiplets and vibrations are left out.", "method": "Plane-wave PAW DFT in VASP 6.6.1, in r²SCAN, HSE06 and PBEsol, all on that one structure, with a cutoff of 450 eV, real-space projectors, Gaussian smearing of 0.05 eV, the Γ point, and the Coulomb kernel cut off across the vacuum. The PAW files are O, Si_GW, H, C and N_GW. Each energy is the difference of two self-consistent total energies, with and without the hole (ΔSCF). The hole is spherical and has no spin, and the rest of the core is frozen. The runs have no spin. The electron leaves the slab. Our own classical correction turns the thin slab, with a hole in every cell, into a thick solid with one hole. It treats the hole as a charge in a layered dielectric (after Komsa and Pasquarello, Phys. Rev. Lett. 110, 095505, 2013), whose permittivity is the slab's own answer to a field in r²SCAN. With a hole the bands' fillings are held, with few or no empty bands, so VASP's warnings of too few bands and of their order are expected. The energy is minimised until a step gains under 3 meV, or for at most 16 steps (twice, if those still gain over 30), in PBEsol from the ground state's orbitals, and then in each other functional from the last one's. That aims at the state which grows out of the ground state, though where the hole pulls an empty level down, electrons can drift into it. Charges are Bader's, from critic2, and count the hole's own. They're only a rough guide to a shift, since a hole makes its atom's basin swell, and the border between two atoms of one element moves easily. So a species' gain of Bader electrons overstates what the hole draws from the slab, most of all where its atom is bonded to the surface. A bond here is a distance within about 0.4 Å of the sum of two covalent radii. For H that is 0.3 Å, so a line's fragment may be named without an H that bridges to the surface.", "scale": "The calculation gives only differences, so each functional is made to match one measured line of each element, which no shift depends on: Si 2p3/2 at 107.1 eV in SiH4 gas (our estimate from the 107.3 eV that Ozaki et al., 2016 give for Si 2p, which we take for the doublet's centre); O 1s at 539.9 eV in H2O gas (as given by Ozaki et al., 2016); N 1s at 405.52 eV in NH3 gas (as given by Jana and Herbert, 2023); C 1s at 290.84 eV in CH4 gas (as given by Wang and Chong, 2025).", "known_errors": "Our lab check was on OH, water and small molecules on oxides, half of them on TiO₂. r²SCAN missed 14 measured shifts between two lines of one element in one sample by 0.30 eV on average, or 11% of their mean size (HSE06 by 0.31 eV and PBEsol by 0.29 eV), and by 1.1 at most, and had the right sign in 14 of the 14 of 0.2 eV or more. It missed 4 distances between lines of unlike elements by 0.34 eV on average, or 0.16% (HSE06 by 0.26 eV and PBEsol by 0.53 eV), and by 0.5 at most. That met our own marks. It had no case like this one, with such a species on this sort of substrate, so these values' errors may be larger. On the molecules by which we chose the PAW files, r²SCAN's shifts differed on average from those of all-electron PySCF, whose whole core relaxes, by 0.18 eV for Si (7%; 6 molecules; 0.11 eV in the final-state part alone), 0.03 eV for O (2%; 8 molecules; 0.05 eV in the final-state part alone), 0.04 eV for N (1%; 8 molecules; 0.02 eV in the final-state part alone) and 0.05 eV for C (1%; 10 molecules; 0.03 eV in the final-state part alone). In tests on a few insulators and semiconductors, a line moved by 0.03 eV on average and 0.16 at most with the holes twice as far apart, at the same coverage (21 holes, in PBEsol); by 0.03 eV on average and 0.10 at most with a thicker slab (9 holes, in PBEsol); by 0.01 eV on average and 0.08 at most with a finer k-mesh (15 holes, in PBEsol); by 0.03 eV on average and 0.13 at most with a cutoff of 600 eV and exact projectors (9 holes, in r²SCAN). Between our thin slabs of one compound, the distance of the substrate's own lines from each other varies by up to about 0.4 eV (0.7 in SrTiO₃). No shift of a surface species from a free molecule was checked against measurements, and such a one also has the error of the face's vacuum level. The lines are for this coverage, and include the field of the species in the other cells. In three PBEsol tests outside metals, a quarter of the coverage moved a line by 0.14 to 0.37 eV, or 14 to 27% of the species' change to the vacuum level. A line also depends on its structure: bonds 0.02 Å shorter moved one molecule's Hf 4f by 0.22 eV.", "substrate": {"about": "Its own lines are of a hole on one atom near the clean slab's middle, which is only 4 Å under its outermost atoms, moved by their initial-state shifts to the mean of that element's atoms there.", "binding_energy_eV": {"Si 2p3/2": {"r²SCAN": 108.64, "HSE06": 108.69, "PBEsol": 108.4}, "O 1s": {"r²SCAN": 537.97, "HSE06": 537.95, "PBEsol": 537.94}}, "electronic_permittivity_in_the_slab's_middle_in_r²SCAN": 2.2, "change_of_the_vacuum_level_from_the_clean_face's_in_r²SCAN_eV": -0.45}, "lines": [{"line": "Si 2p3/2", "atom": "Si1", "which_is": "Si in C4H12NO3Si, bonded to H, O and N, and to O of the surface", "atoms_like_it_with_itself": 1, "bond_lengths_ang": {"H": [1.47], "O": [1.69], "N": [1.72], "surface O": [1.62]}, "height_over_the_clean_face's_outermost_heavy_atom_ang": 1.5, "binding_energy_eV": {"r²SCAN": 107.88, "HSE06": 107.97, "PBEsol": 107.72}, "shifts": [{"from": "the substrate's own line", "eV": {"r²SCAN": -0.77, "HSE06": -0.72, "PBEsol": -0.68}, "initial-state_part_in_r²SCAN_eV": -0.53, "final-state_part_in_r²SCAN_eV": -0.24}, {"from": "free SiH2(NEt2)2's Si bonded to 2 H and 2 N", "eV": {"r²SCAN": 1.76, "HSE06": 1.81, "PBEsol": 1.66}, "initial-state_part_in_r²SCAN_eV": 2.14, "final-state_part_in_r²SCAN_eV": -0.38}], "in_r²SCAN": {"bader_charge_without_and_with_the_hole_e": [3.02, 2.87], "species'_gain_of_bader_electrons_with_the_hole": 0.24, "correction_for_the_hole's_images_already_included_eV": 2.22}}, {"line": "O 1s", "atom": "O2", "which_is": "O in C4H12NO3Si, bonded to H and O", "atoms_like_it_with_itself": 1, "bond_lengths_ang": {"H": [0.98], "O": [1.4]}, "hydrogen_bonds": ["donated to O, 2.01 Å from the H"], "height_over_the_clean_face's_outermost_heavy_atom_ang": 0.5, "doubt": "Its energy was slow to settle, probably as electrons drifted into a level that the hole pulls down. So every functional's value may include some or all of that transfer, and a measured line may be split, or lie higher. ", "binding_energy_eV": {"r²SCAN": 539.85, "HSE06": 539.95, "PBEsol": 539.76}, "shifts": [{"from": "the substrate's own line", "eV": {"r²SCAN": 1.88, "HSE06": 1.99, "PBEsol": 1.82}, "initial-state_part_in_r²SCAN_eV": 1.94, "final-state_part_in_r²SCAN_eV": -0.06}, {"from": "free O3's O bonded to O", "eV": {"r²SCAN": -1.9, "HSE06": -1.81, "PBEsol": -2.01}, "initial-state_part_in_r²SCAN_eV": -0.64, "final-state_part_in_r²SCAN_eV": -1.26}], "in_r²SCAN": {"bader_charge_without_and_with_the_hole_e": [-0.58, -0.36], "species'_gain_of_bader_electrons_with_the_hole": 0.11, "correction_for_the_hole's_images_already_included_eV": 2.16}}, {"line": "N 1s", "atom": "N3", "which_is": "N in C4H12NO3Si, bonded to 2 C and Si", "atoms_like_it_with_itself": 1, "bond_lengths_ang": {"C": [1.48, 1.48], "Si": [1.72]}, "hydrogen_bonds": ["accepted from O, 1.77 Å from the H"], "height_over_the_clean_face's_outermost_heavy_atom_ang": 1.8, "binding_energy_eV": {"r²SCAN": 404.36, "HSE06": 404.45, "PBEsol": 404.51}, "shifts": [{"from": "free SiH2(NEt2)2's N bonded to 2 C and Si", "eV": {"r²SCAN": 0.82, "HSE06": 0.88, "PBEsol": 0.8}, "initial-state_part_in_r²SCAN_eV": 1.44, "final-state_part_in_r²SCAN_eV": -0.62}], "in_r²SCAN": {"bader_charge_without_and_with_the_hole_e": [-1.54, -1.33], "species'_gain_of_bader_electrons_with_the_hole": 0.13, "correction_for_the_hole's_images_already_included_eV": 2.27}}, {"line": "C 1s", "atom": "C4", "which_is": "C in C4H12NO3Si, bonded to 2 H, N and C", "atoms_like_it_with_itself": 2, "bond_lengths_ang": {"H": [1.09, 1.1], "N": [1.48], "C": [1.52]}, "height_over_the_clean_face's_outermost_heavy_atom_ang": 1.7, "binding_energy_eV": {"r²SCAN": 291.15, "HSE06": 291.21, "PBEsol": 291.14}, "shifts": [{"from": "free SiH2(NEt2)2's C bonded to 2 H, N and C", "eV": {"r²SCAN": -0.01, "HSE06": 0.01, "PBEsol": -0.04}, "initial-state_part_in_r²SCAN_eV": 0.62, "final-state_part_in_r²SCAN_eV": -0.63}], "in_r²SCAN": {"bader_charge_without_and_with_the_hole_e": [0.33, -0.76], "species'_gain_of_bader_electrons_with_the_hole": 0.08, "range_of_the_like_atoms'_initial-state_shifts_from_this_one_eV": [0.0, 0.23], "correction_for_the_hole's_images_already_included_eV": 2.25}}, {"line": "O 1s", "atom": "O5", "which_is": "O in C4H12NO3Si, bonded to O and Si", "atoms_like_it_with_itself": 1, "bond_lengths_ang": {"O": [1.48], "Si": [1.69]}, "hydrogen_bonds": ["accepted from O, 1.81 Å from the H"], "height_over_the_clean_face's_outermost_heavy_atom_ang": 1.3, "doubt": "Its energy was slow to settle, probably as electrons drifted into a level that the hole pulls down. So every functional's value may include some or all of that transfer, and a measured line may be split, or lie higher. ", "binding_energy_eV": {"r²SCAN": 538.75, "HSE06": 538.96, "PBEsol": 538.78}, "shifts": [{"from": "the substrate's own line", "eV": {"r²SCAN": 0.78, "HSE06": 1.01, "PBEsol": 0.83}, "initial-state_part_in_r²SCAN_eV": 1.57, "final-state_part_in_r²SCAN_eV": -0.79}, {"from": "free O3's O bonded to O", "eV": {"r²SCAN": -3.0, "HSE06": -2.79, "PBEsol": -3.0}, "initial-state_part_in_r²SCAN_eV": -1.01, "final-state_part_in_r²SCAN_eV": -1.99}], "in_r²SCAN": {"bader_charge_without_and_with_the_hole_e": [-0.86, -0.53], "species'_gain_of_bader_electrons_with_the_hole": 0.13, "correction_for_the_hole's_images_already_included_eV": 2.2}}, {"line": "O 1s", "atom": "O6", "which_is": "O in C4H12NO3Si, bonded to 2 O", "atoms_like_it_with_itself": 1, "bond_lengths_ang": {"O": [1.4, 1.48]}, "height_over_the_clean_face's_outermost_heavy_atom_ang": 1.6, "doubt": "Its energy was slow to settle, probably as electrons drifted into a level that the hole pulls down. So every functional's value may include some or all of that transfer, and a measured line may be split, or lie higher. ", "binding_energy_eV": {"r²SCAN": 540.93, "HSE06": 541.25, "PBEsol": 540.99}, "shifts": [{"from": "the substrate's own line", "eV": {"r²SCAN": 2.96, "HSE06": 3.3, "PBEsol": 3.05}, "initial-state_part_in_r²SCAN_eV": 3.53, "final-state_part_in_r²SCAN_eV": -0.57}, {"from": "free O3's O bonded to 2 O", "eV": {"r²SCAN": -6.37, "HSE06": -6.27, "PBEsol": -6.26}, "initial-state_part_in_r²SCAN_eV": -4.07, "final-state_part_in_r²SCAN_eV": -2.3}], "in_r²SCAN": {"bader_charge_without_and_with_the_hole_e": [-0.04, 0.03], "species'_gain_of_bader_electrons_with_the_hole": 0.14, "correction_for_the_hole's_images_already_included_eV": 2.21}}, {"line": "C 1s", "atom": "C7", "which_is": "C in C4H12NO3Si, bonded to 3 H and C", "atoms_like_it_with_itself": 2, "bond_lengths_ang": {"H": [1.09, 1.09, 1.09], "C": [1.52]}, "height_over_the_clean_face's_outermost_heavy_atom_ang": 1.6, "binding_energy_eV": {"r²SCAN": 290.23, "HSE06": 290.25, "PBEsol": 290.21}, "shifts": [{"from": "free SiH2(NEt2)2's C bonded to 3 H and C", "eV": {"r²SCAN": 0.03, "HSE06": 0.04, "PBEsol": -0.02}, "initial-state_part_in_r²SCAN_eV": 0.58, "final-state_part_in_r²SCAN_eV": -0.55}], "in_r²SCAN": {"bader_charge_without_and_with_the_hole_e": [0.0, -1.1], "species'_gain_of_bader_electrons_with_the_hole": 0.06, "range_of_the_like_atoms'_initial-state_shifts_from_this_one_eV": [0.0, 0.26], "correction_for_the_hole's_images_already_included_eV": 2.24}}, {"line": "O 1s", "atom": "O8", "which_is": "surface O bonded to Si, and to Si of the species", "atoms_like_it_with_itself": 1, "bond_lengths_ang": {"Si": [1.62], "species Si": [1.62]}, "height_over_the_clean_face's_outermost_heavy_atom_ang": 0.1, "binding_energy_eV": {"r²SCAN": 538.05, "HSE06": 538.03, "PBEsol": 538.03}, "shifts": [{"from": "the substrate's own line", "eV": {"r²SCAN": 0.08, "HSE06": 0.07, "PBEsol": 0.09}, "initial-state_part_in_r²SCAN_eV": 0.11, "final-state_part_in_r²SCAN_eV": -0.03}], "in_r²SCAN": {"bader_charge_without_and_with_the_hole_e": [-1.62, -0.9], "correction_for_the_hole's_images_already_included_eV": 2.12}}], "agreement_of_the_functionals": {"shifts_whose_sign_they_agree_on": 9, "shifts_whose_sign_they_disagree_on": 0, "other_shifts_within_0.1_eV_of_zero_in_one_or_more": 3, "their_mean_span": "0.14 eV, or 8% of the shifts' mean size"}, "clean_face's_top_atoms'_binding_energies_in_r²SCAN_eV": ["O bonded to H and Si, 0.3 Å deep: 538.52", "Si bonded to 4 O, 1.4 Å deep: 108.74", "O bonded to 2 Si, 1.3 Å deep: 538.13", "Si bonded to 4 O, 1.8 Å deep: 108.64", "O bonded to 2 Si, 1.9 Å deep: 538.04", "Si bonded to 4 O, 2.3 Å deep: 108.73", "O bonded to 2 Si, 2.9 Å deep: 537.98", "Si bonded to 4 O, 2.9 Å deep: 108.63"], "structure": {"about": "In Å, with z along the outward normal. The atoms with lines are numbered, and the rest of the species and the slab's nearest atoms follow.", "cell_ang": [[12.857, 0.0, 0.0], [-2.052, 12.692, 0.0], [0.0, 0.0, 24.0]], "atoms": ["Si1 0.00 0.00 0.00", "O2 0.59 2.88 -0.97", "N3 -1.16 -1.22 0.34", "C4 -0.69 -2.62 0.23", "O5 -0.98 1.35 -0.19", "O6 -0.23 2.58 0.12", "C7 -1.81 -3.64 0.13", "O8 0.79 -0.40 -1.36", "H 0.98 0.31 1.05", "H -0.01 3.36 -1.57", "C -2.13 -0.97 1.42", "C -1.62 -1.30 2.82", "H -2.51 -3.39 -0.66", "H -2.37 -3.74 1.06", "H -1.38 -4.62 -0.10", "H -0.05 -2.87 1.09", "H -0.07 -2.69 -0.66", "H -2.42 0.08 1.37", "H -3.04 -1.55 1.21", "H -1.39 -2.36 2.92", "H -0.72 -0.73 3.05", "H -2.38 -1.06 3.56", "Si 1.06 0.17 -2.85", "H -2.20 -1.06 -1.09", "H -2.44 2.06 -0.99", "O -1.35 4.20 -2.80", "O 1.20 -4.19 -1.76", "O 1.11 4.41 -3.56", "O -0.25 1.02 -3.29", "O 2.37 1.12 -2.82", "O 1.24 -1.04 -3.90", "H 2.12 -4.05 -1.49", "O -1.96 -2.92 -3.32", "O -2.86 -0.88 -1.81", "O -3.07 2.66 -1.43", "Si -0.37 5.02 -3.81", "O -3.11 -5.29 -2.82", "Si -2.70 3.27 -2.88", "Si -2.83 -1.56 -3.27", "Si -2.06 -4.47 -3.75", "Si 0.96 -4.74 -3.27", "Si 2.65 4.82 -3.30", "O -0.59 -5.09 -3.51", "O 2.84 5.52 -1.84"]}, "run_times": ["the ground state of a slab in VASP, in PBEsol and then r²SCAN and then HSE06, with its answer to a field (132 atoms): 1,454 s on 16 vCPUs (AMD EPYC).", "a core hole of a slab in VASP, in PBEsol and then r²SCAN and then HSE06, 8 runs (132 atoms): 653 to 1,661 s each on 16 vCPUs (AMD EPYC, Intel Xeon)."]}